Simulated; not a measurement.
{"formula": "Bi4Te3Se3", "space_group": "Cm", "property": "lattice thermal conductivity", "of": {"temperature_K": 300}, "method": {"name": "the phonons' Boltzmann equation with three-phonon, four-phonon and isotope scattering, and wave-like tunnelling between branches, on forces from r²SCAN+rVV10", "program": "The DFT code, phono3py 4.13 and FourPhonon 1.3, with our own scripts for the force constants", "known_error": "In our test of r²SCAN+rVV10 near 300 K on 14 crystals of layers or chains, and none of molecules, it was typically a factor of 1.4 from the measured value, and mostly too high."}, "notes": ["Te and Se are ordered here on sites with like surroundings, over which a real sample may mix them at random. The conductivity is the ordered model's. Scattering by disorder is left out, so the disordered alloy's may be several times lower, above all where it mixes unlike masses.", "The conductivity is a mean over directions, for the perfect lattice as it is at 0 K, whether or not that survives to this temperature.", "The force constants were fitted to the forces in 142 randomly displaced supercells, with Born charges found by perturbation theory with r²SCAN.", "Across weak bonds the value is the least sure: in three layered crystals, other random supercells moved it by 11 to 24%, and the ratio of the best direction to the worst by up to 37%.", "The strongest bonds set the cubic forces' share, which says little of a loosely held atom.", "The carriers' medians are weighted by the heat that each mode carries, and that of the free path needn't be the product of the other two. These medians follow whichever modes still carry the heat, so more scattering can raise them.", "The carriers' speed along a direction is only its part that way, and the figures that name no direction are of the mean.", "Branches are counted from the lowest at each wavevector.", "The phonons' mesh has 918 wavevectors, and a listed mode's share of the heat is that of all its equivalent wavevectors together. The modes nearest Γ also stand for the longer waves that the mesh misses, so their shares, and those of the lowest frequencies, depend on the mesh.", "Tunnelling between branches is in the conductivity, and is left out of the shares of the heat and of the medians.", "An element's sites are numbered in the order in which the structure lists them.", "Wavevectors q are in the reciprocal axes of the conventional cell.", "The vibrations are calculated without spin–orbit coupling, which can shift them with such heavy atoms.", "The remaining notes are on the crystal's structure and ground state.", "The ground state's two gaps alone don't show whether spin–orbit coupling has inverted the bands.", "Without spin–orbit coupling, the gap in r²SCAN+rVV10 of a compound of Pb, Bi or Po can be far wider than the real one, as it is in PbTe and Bi₂Te₃.", "With spin–orbit coupling a gap in r²SCAN+rVV10 is usually too narrow, unless the bands are inverted, so it needn't be nearer the real one than the gap without."], "values": {"conductivity_W_per_m_K": 1.6, "conductivity_by_axis_W_per_m_K": {"a": 0.61, "b": 2.1, "c": 2.0}, "principal_conductivities_W_per_m_K": [0.57, 2.0, 2.1], "isotopically_pure_conductivity_W_per_m_K": 1.6, "conductivity_in_100_nm_grains_W_per_m_K": 1.0, "conductivity_by_axis_within_one_100_nm_grain_W_per_m_K": {"a": 0.34, "b": 1.5, "c": 1.3}, "frequency_below_which_heat_is_carried_in_100_nm_grains_cm-1": {"50%": 29, "90%": 93}, "percent_of_heat_by_the_lowest_three_branches_in_100_nm_grains": 71, "lattice_thermal_diffusivity_mm2_per_s": 1.2, "isochoric_heat_capacity_MJ_per_m3_K": 1.27, "heat_carriers": {"median_free_path_nm": 46, "median_speed_km_per_s": 1.4, "median_lifetime_ps": 30, "percent_of_heat_capacity_that_carries_half_the_heat": 0.7}, "heat_carriers_along_the_best_direction": {"median_speed_km_per_s": 1.2, "median_lifetime_ps": 24, "percent_of_heat_capacity_that_carries_half_the_heat": 0.59}, "heat_carriers_along_the_worst_direction": {"median_speed_km_per_s": 0.81, "median_lifetime_ps": 71, "percent_of_heat_capacity_that_carries_half_the_heat": 0.1}, "frequency_below_which_heat_is_carried_cm-1": {"50%": 21, "90%": 62}, "percent_of_heat_by_frequency_cm-1": {"0 to 20": 45, "20 to 40": 36, "40 to 60": 8, "60 to 80": 3, "80 to 100": 2, "100 to 120": 4, "over 120": 2}, "percent_of_heat_by_branch": {"1": 33, "2": 22, "3": 27, "4": 1, "5": 1, "6": 1, "7 to 30": 15}, "modes_that_carry_the_most_heat": [{"branch": 3, "at": "q = (0, 0, 1/9)", "equivalent_wavevectors": 2, "frequency_cm-1": 15, "speed_km_per_s": 3.0, "lifetime_ps": 94, "percent_of_heat": 3.3}, {"branch": 1, "at": "q = (0, 1/17, 0)", "equivalent_wavevectors": 2, "frequency_cm-1": 4, "speed_km_per_s": 2.2, "lifetime_ps": 160, "percent_of_heat": 2.5}, {"branch": 3, "at": "q = (0, 1/17, 0)", "equivalent_wavevectors": 2, "frequency_cm-1": 15, "speed_km_per_s": 2.7, "lifetime_ps": 95, "percent_of_heat": 2.3}, {"branch": 1, "at": "q = (1/3, 1/17, 0)", "equivalent_wavevectors": 4, "frequency_cm-1": 9, "speed_km_per_s": 1.6, "lifetime_ps": 130, "percent_of_heat": 2.1}, {"branch": 3, "at": "q = (0, 1/17, 1/9)", "equivalent_wavevectors": 4, "frequency_cm-1": 21, "speed_km_per_s": 2.8, "lifetime_ps": 44, "percent_of_heat": 2.1}, {"branch": 1, "at": "q = (0, 1/17, 1/9)", "equivalent_wavevectors": 4, "frequency_cm-1": 9, "speed_km_per_s": 1.5, "lifetime_ps": 140, "percent_of_heat": 1.9}, {"branch": 3, "at": "q = (1/3, 1/17, 0)", "equivalent_wavevectors": 4, "frequency_cm-1": 18, "speed_km_per_s": 2.3, "lifetime_ps": 55, "percent_of_heat": 1.9}, {"branch": 3, "at": "q = (1/3, 0, 0)", "equivalent_wavevectors": 2, "frequency_cm-1": 11, "speed_km_per_s": 1.8, "lifetime_ps": 140, "percent_of_heat": 1.7}], "heat_capacity_weighted_anharmonic_linewidth_percent_of_frequency": 3.6, "cubic_forces_at_classical_thermal_displacements_percent_of_harmonic": 20, "four_phonon_percent_of_heat_carrying_phonons_scattering": 6, "tunnelling_percent_of_conductivity": 10}, "structure": {"cell": {"a": 20.549, "b": 4.264, "c": 7.378, "beta": 96.98}, "sites": [["Bi", "2a", 0, 0, 0], ["Bi", "2a", 0.1828, 0, 0.3901], ["Bi", "2a", 0.4979, 0, 0.4997], ["Bi", "2a", 0.6821, 0, 0.8997], ["Te", "2a", 0.4124, 0, 0.8071], ["Te", "2a", 0.7687, 0, 0.5904], ["Te", "2a", 0.9117, 0, 0.3011], ["Se", "2a", 0.092, 0, 0.6976], ["Se", "2a", 0.2568, 0, 0.0873], ["Se", "2a", 0.5904, 0, 0.1982]], "relaxed_in": "r²SCAN+rVV10", "starting_structure": "a calculated one from the Alexandria database"}, "ground_state": {"method": "r²SCAN+rVV10", "program": "dft", "energy_above_hull_meV_per_atom": 1, "magnetic_order": "none"}, "notes_on_the_results": {"notes": ["The direction of the lowest principal value lies 2° from the normal to b and c.", "The conductivity would be 6% higher without four-phonon scattering, and 1% lower in the relaxation-time approximation.", "Our own correction for the longest sound waves, which phono3py's mesh samples poorly, gives 12% of the conductivity.", "The grains' walls are taken to scatter every phonon. The conductivity in grains includes 0.16 W/(m K) of tunnelling, which was calculated again with the walls' scattering added to the modes' widths. The values by axis within one grain include tunnelling.", "Tunnelling isn't calculated again for the mean values without four-phonon scattering and with one isotope of each element, but is held at 0.16 W/(m K).", "By the fitted force constants, the lowest optical mode at Γ is 37 cm⁻¹, moving the atoms mostly along b, with 76% of its kinetic energy on Bi (29% on Bi4 and 20% on Bi3) and 20% on Te; and the lowest mode of the waves that double the cell, at the zone-boundary point q = (1, 0, 0), is 15 cm⁻¹, with 65% of its kinetic energy on Bi (18% on Bi4 and 17% on Bi3), 22% on Te and 13% on Se. Under 40 cm⁻¹ the fit can be off by tens of cm⁻¹, and can hide a weak instability. A mode can be low because its atoms are heavy, so these shares needn't show which atom is held most loosely.", "A separate calculation of its harmonic spectrum, by frozen waves, found no imaginary mode at its own wavevectors."]}, "run_times": {"this_property": ["Drawing of randomly displaced supercells: 1 s on 4 vCPUs (AMD EPYC).", "r²SCAN+rVV10 single point, 146 runs: from 15 s (30 atoms, 18 k-points) to 1.7 min (50 atoms, 40 k-points) on 16 vCPUs (AMD EPYC), summing to 82 min.", "r²SCAN DFPT permittivity and Born charges with their ground state (10 atoms, 135 k-points, further k-points of its own for the field's response): 2.7 min on 16 vCPUs (AMD EPYC).", "phono3py and FourPhonon, phonon Boltzmann transport with three-phonon scattering and randomly sampled four-phonon processes, after a fit of force constants to given forces (10 atoms, 918 three-phonon q-points): 6.7 min on 16 vCPUs (AMD EPYC).", "Together these used 24 vCPU-hours."]}}